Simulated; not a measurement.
{"formula": "ZnInGaTeS3", "space_group": "P1", "property": "dielectric response", "method": {"name": "r²SCAN perturbation theory for the field, and r²SCAN+rVV10 finite displacements for the vibrations, at 0 K", "program": "dft", "known_error": "In our tests against measurements, in r²SCAN, electronic permittivities of main-group and closed-shell compounds were typically 4% too high (65 crystals), and static ones under 20 were 4% off (85, mostly measured at room temperature)."}, "notes": ["The indices and the reflectance, at normal incidence, hold well below the gap and above the vibrations, and the polarisability is by Clausius and Mossotti's relation. A single permittivity is a mean over directions, and the single index and the reflectance follow from the mean electronic permittivity. The principal indices are listed lowest first, and the birefringence is their spread.", "Tensors have x along a and y in the plane of a and b, and a Born tensor is that of the atom at its site's listed position, with a row for each direction of the field. An element's sites are numbered in the structure's order.", "The listed frequencies are harmonic, at Γ and transverse, with each degenerate set given once. Stability away from Γ wasn't calculated.", "The static permittivity is for a cell that keeps its shape, so it leaves out any part from a piezoelectric strain.", "The values leave out spin–orbit coupling.", "The remaining notes are on the crystal's structure and ground state.", "The gap in r²SCAN+rVV10 is typically 20 to 30% too narrow, by our tests."], "structure": {"cell": {"a": 5.664, "b": 5.676, "c": 6.558, "alpha": 113.24, "beta": 113.09, "gamma": 92.3}, "sites": [["Zn", "1a", 0, 0, 0], ["In", "1a", 0.4849, 0.5231, 0.0073], ["Ga", "1a", 0.2627, 0.7867, 0.5229], ["Te", "1a", 0.8796, 0.3762, 0.3075], ["S", "1a", 0.116, 0.1196, 0.7438], ["S", "1a", 0.3606, 0.9047, 0.2647], ["S", "1a", 0.6156, 0.6595, 0.743]], "relaxed_in": "r²SCAN+rVV10", "starting_structure": "a calculated one from the Open Quantum Materials Database"}, "values": {"static_permittivity": 9.7, "electronic_permittivity": 6.31, "ionic_permittivity": 3.39, "refractive_index": 2.51, "principal_refractive_indices": [2.482, 2.51, 2.542], "birefringence": 0.06, "reflectance_below_the_gap": 0.185, "electronic_polarisability_Å3_per_formula_unit": 26.5, "static_permittivity_tensor": [[9.49, -0.42, 0.47], [-0.42, 9.69, 0.17], [0.47, 0.17, 9.93]], "electronic_permittivity_tensor": [[6.25, -0.13, 0.05], [-0.13, 6.33, -0.05], [0.05, -0.05, 6.34]], "born_charges_e": [{"site": "Zn", "mean": 2.06, "tensor": [[2.2, 0.25, -0.02], [-0.32, 2.08, 0.03], [-0.08, 0.1, 1.91]]}, {"site": "In", "mean": 2.87, "tensor": [[2.85, -0.49, 0.08], [0.36, 2.99, -0.05], [0.16, -0.07, 2.75]]}, {"site": "Ga", "mean": 2.62, "tensor": [[2.41, 0.21, -0.01], [-0.23, 2.43, 0.02], [0.11, 0.06, 3.01]]}, {"site": "Te", "mean": -1.16, "tensor": [[-1.26, 0.3, -0.37], [0.37, -1.06, -0.48], [-0.38, -0.49, -1.17]]}, {"site": "S1", "mean": -2.12, "tensor": [[-1.91, -0.33, 0.19], [-0.27, -2.22, -0.39], [0.37, -0.51, -2.21]]}, {"site": "S2", "mean": -2.16, "tensor": [[-2.25, 0.36, 0.66], [0.4, -2.12, 0.52], [0.42, 0.36, -2.11]]}, {"site": "S3", "mean": -2.1, "tensor": [[-2.03, -0.3, -0.52], [-0.3, -2.09, 0.35], [-0.6, 0.55, -2.19]]}], "infrared_active_frequencies_cm-1": [71, 83, 94, 99, 112, 141, 175, 181, 191, 226, 240, 246, 294, 298, 321, 327, 337, 341], "permittivity_that_each_adds": [0.15, 0.07, 0.27, 0.07, 0.03, 0.3, 0.23, 0.06, 0.2, 0.05, 0.27, 0.11, 0.64, 0.35, 0.32, 0.09, 0.09, 0.09], "other_optical_frequencies_cm-1": [], "highest_polar_longitudinal_frequency_cm-1": 365}, "ground_state": {"method": "r²SCAN+rVV10", "program": "dft", "energy_above_hull_meV_per_atom": 49, "magnetic_order": "none"}, "notes_on_the_results": {"notes": ["Of the 3.39 that the ions add to the mean permittivity, 0.64 comes from the vibration at 294 cm⁻¹ (kinetic energy 78% S and 11% In), 0.35 from that at 298 cm⁻¹ (88% S) and 0.32 from that at 321 cm⁻¹ (89% S). The lowest vibration that adds 0.1 or more is at 71 cm⁻¹ (38% Te, 30% In, 14% Zn and 12% S), and adds 0.15. The polar vibrations' mean frequency, weighted by what each adds and taken over inverse squares, is 159 cm⁻¹.", "The lowest optical vibration's kinetic energy is 38% Te, 30% In, 14% Zn and 12% S, and the highest one's 84% S and 15% Ga."]}, "run_times": {"this_property": ["r²SCAN+rVV10 finite-difference Γ-point phonons with their ground state (7 atoms, 100 k-points): 1.7 min on 16 vCPUs (AMD EPYC).", "r²SCAN DFPT permittivity and Born charges with their ground state (7 atoms, 100 k-points, further k-points of its own for the field's response): 79 s on 16 vCPUs (AMD EPYC).", "Together these used 48 vCPU-minutes."]}}